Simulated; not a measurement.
{"formula": "CuZnCr4Se8", "space_group": "F-43m", "property": "surface energy and work function", "of": {"face": "(1 0 0)", "terminations": ["Cu, with 2 Se at 1.21 Å beneath it as cut", "2 Se, with Cr2Se2 at 0.14 Å beneath it as cut"]}, "method": {"name": "r²SCAN on a slab", "program": "dft", "known_error": "In our r²SCAN tests on four faces of Fe and Ni, work functions were 0.25 to 1.0 eV too low, and Fe's mean surface energy matched measurement; other magnets' are untested."}, "notes": ["The slab was started in the crystal's magnetic order, and no other was tried at the face.", "The surface stress is rough: in our test on one face of a metal, it went from 0.8 to 1.9 N/m with the mesh and the thickness.", "The moments are sizes, for each element's outermost atoms, however deep those lie. Each is within a sphere whose radius is about 0.4 of its atom's shortest bond, so a change in that bond at the face changes the value by that alone.", "The cut breaks 7.3 Cr–Se (2.54 Å) and 3.7 Cu–Se (2.40 Å) bonds per nm², for the two new faces together.", "The slab's two sides differ, so its energy and stress are their means, and any pair of numbers is in the order of the terminations.", "The slab is bare and stoichiometric. A learned potential (PET-OMat) chose its cut and starting positions, from which r²SCAN relaxed it, with its middle held. A reconstruction may have been missed, and no other thickness was tried.", "The remaining notes are on the crystal's structure and ground state.", "Without a U, r²SCAN can turn an insulating sulfide or selenide with moments into a metal, as r²SCAN did GaV₄S₈ in our tests, though most such metals had no gap in HSE06 either.", "r²SCAN can give a metal moments that are too large, or that the real one lacks, and can choose the wrong order."], "caution": "Some of these results are doubtful; see the notes after them.", "structure": {"cell": {"a": 10.459}, "sites": [["Cu", "4a", 0, 0, 0], ["Zn", "4c", 0.25, 0.25, 0.25], ["Cr", "16e", 0.6265, 0.6265, 0.6265], ["Se", "16e", 0.3843, 0.3843, 0.3843], ["Se", "16e", 0.8677, 0.8677, 0.8677]], "relaxed_in": "r²SCAN", "starting_structure": "a calculated one from the Materials Project", "slab": {"atoms": 28, "thickness_A": 10.5, "surface_cell": {"a": 7.4, "b": 7.4, "gamma": 90.0}}}, "values": {"mean_surface_energy_J_per_m2": 0.59, "work_function_eV": [5.52, 5.75], "mean_tensile_surface_stress_averaged_over_directions_N_per_m": 0.6, "outer_atoms_move_out_from_slab_middle_A": [{"Cu": -2.02}, {"Se": 0.15}], "moment_within_spheres_of_topmost_atoms_μB": [{"Cr": 2.81}, {"Cr": 2.8}], "their_moment_within_spheres_in_the_crystal_μB": [{"Cr": 2.9}, {"Cr": 2.9}]}, "ground_state": {"method": "r²SCAN", "program": "dft", "energy_above_hull_meV_per_atom": 5, "magnetic_order": "ferromagnetic"}, "notes_on_the_results": {"notes": ["Relaxing forms new Cu–Se bonds of 2.63 Å in place of severed ones.", "It moves Cu atoms by up to 2.0 Å, so the values are of a face that has rearranged, and may no longer end as it was cut.", "The remaining notes are on the crystal's structure and ground state.", "The ground state's Fermi level lies about 0.3 eV below a gap of about 0.6 eV, with 1 hole between them for every 14 atoms."]}, "run_times": {"this_property": ["The learned potential PET-OMat, first guess at the structure, which DFT may not use (14 atoms): 12 s on 4 vCPUs (AMD EPYC).", "The learned potential PET-OMat, screening and relaxations of candidate slabs, 3 runs (at most 96 atoms): from 85 s (1 face) to 3.8 min (7 faces) on 16 vCPUs (AMD EPYC), summing to 6.8 min.", "r²SCAN relaxation in a fixed cell, 5 runs (spin-polarised, cell with vacuum): from 49 s (28 atoms, 25 k-points, 5 steps) to 4.3 min (56 atoms, 15 k-points, 6 steps) on 16 vCPUs, summing to 14 min.", "r²SCAN single point, 9 runs (spin-polarised): from 78 s (14 atoms, 864 k-points) to 4.4 min (28 atoms, 440 k-points) on 16 vCPUs, summing to 23 min.", "Together these used 12 vCPU-hours.", "These runs were for 5 cuts of its faces together."]}}